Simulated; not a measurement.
{"formula": "Ca2PdPtSn4", "space_group": "Amm2", "property": "relaxed structure and formation energy", "method": {"name": "r²SCAN", "program": "dft", "known_error": "On alloys and other crystals with few anions or none in our tests, it missed measured formation enthalpies by 0.05 eV per atom and volumes by 1.5% on average. Its competing phases and elements may have used any of our builds. Put on one zero, their energies agreed within 0.13 meV per atom in nine of ten, but about one magnetic run in fifty ended in another state."}, "notes": ["A learned potential took the relaxation's first steps, and DFT finished it. No distortion of lower symmetry was looked for, except any that an order of spins or orbitals brings, so the crystal may be unstable against one.", "The values with spin–orbit coupling rest on a further run, with no atom moved. All the others leave it out.", "The hull is built from a list of measured and predicted phases of these elements, in the same method. Most of those were relaxed by a learned potential and then loosely by DFT, which in a few left the potential's cell as it was.", "In our tests the cohesive energies of 22 transition metals missed by 0.4 eV per atom on average, and a compound carries its elements' errors in proportion.", "The states at the Fermi level are averaged over about 0.1 eV.", "A label such as Ca1 counts that element's sites, in the structure's order.", "The formation energy is relative to fcc Ca, fcc Pd (ferromagnetic in r²SCAN, unlike the real metal; the moments lower that metal by about 10 meV per Pd atom), fcc Pt and grey Sn.", "Our list of phases has no other structure of this formula, so none was compared.", "r²SCAN puts grey tin, the reference for Sn, about 0.1 eV per atom too far below white tin, the metal (against the real difference in Mehl et al., arXiv:2010.07168). So a metal's formation energy can be about 0.1 eV too high for each Sn atom, as our fit to measured intermetallics also finds, with a wide scatter. That changes its energy above the hull only where elemental Sn is a competing phase."], "values": {"formation_energy_eV_per_atom": -0.724, "energy_above_hull_meV_per_atom": 5, "cohesive_energy_eV_per_atom": 4.1, "band_gap_eV": 0.0, "states_at_fermi_level_per_eV_per_atom": 0.31, "unenhanced_sommerfeld_coefficient_mJ_per_K2_per_mol_of_atoms": 0.72, "density_g_per_cm3": 7.67, "volume_Å3_per_atom": 23.19, "magnetic_order": "none", "formation_energy_with_spin_orbit_eV_per_atom": -0.715, "band_gap_with_spin_orbit_eV": 0.0, "states_at_fermi_level_with_spin_orbit_per_eV_per_atom": 0.3, "dimensions_of_bonding": 3, "is_polar": true, "nearest_neighbours_Å": {"Pt–Sn": 2.77, "Pd–Sn": 2.78, "Ca–Pd": 3.06, "Ca–Pt": 3.06}, "neighbours": {"Ca1": "3 Pd (1 at 3.06 and 2 at 3.37 Å) and 10 Sn (4 at 3.23, 4 at 3.58 and 2 at 3.59 Å)", "Ca2": "3 Pt (1 at 3.06 and 2 at 3.37 Å) and 10 Sn (4 at 3.22, 2 at 3.57 and 4 at 3.60 Å)", "Pd": "6 Sn (4 at 2.78 and 2 at 2.80 Å) and 3 Ca (1 at 3.06 and 2 at 3.37 Å)", "Pt": "6 Sn (4 at 2.77 and 2 at 2.82 Å) and 3 Ca (1 at 3.06 and 2 at 3.37 Å)", "Sn1": "2 Pd at 2.78 Å, 1 Pt at 2.82 Å, 4 Sn (1 at 3.08, 1 at 3.26 and 2 at 3.34 Å) and 5 Ca (2 at 3.22, 2 at 3.58 and 1 at 3.59 Å)", "Sn2": "2 Pt at 2.77 Å, 1 Pd at 2.80 Å, 4 Sn (1 at 3.09, 1 at 3.26 and 2 at 3.34 Å) and 5 Ca (2 at 3.23, 1 at 3.57 and 2 at 3.60 Å)"}, "lowest_mixture_of_other_formulas": [{"formula": "CaPdSn2", "space_group": "Cmcm", "share_of_atoms": 0.5, "formation_energy_eV_per_atom": -0.685, "structure_is_from": "the Materials Project"}, {"formula": "Ca2Pt3Sn5", "space_group": "Pnma", "share_of_atoms": 0.312, "formation_energy_eV_per_atom": -0.773, "structure_is_from": "the Materials Project"}, {"formula": "CaSn2", "space_group": "R-3m", "share_of_atoms": 0.094, "formation_energy_eV_per_atom": -0.548, "structure_is_by_analogy": true}, {"formula": "CaPtSn", "space_group": "Pnma", "share_of_atoms": 0.094, "formation_energy_eV_per_atom": -1.0, "structure_is_from": "the Materials Project"}], "energy_above_that_mixture_meV_per_atom": 5}, "structure": {"cell": {"a": 7.504, "b": 4.409, "c": 11.216}, "sites": [["Ca", "2a", 0, 0, 0], ["Ca", "2b", 0.5, 0, 0.1389], ["Pd", "2a", 0, 0, 0.2728], ["Pt", "2b", 0.5, 0, 0.866], ["Sn", "4c", 0.2052, 0, 0.7106], ["Sn", "4c", 0.2944, 0, 0.4258]], "relaxed_in": "r²SCAN", "before_relaxation": {"source": "a calculated one from the Open Quantum Materials Database", "space_group": "Amm2", "cell": {"a": 7.704, "b": 4.407, "c": 11.123}, "sites": [["Ca", "2a", 0, 0, 0], ["Ca", "2b", 0.5, 0, 0.1356], ["Pd", "2a", 0, 0, 0.2769], ["Pt", "2b", 0.5, 0, 0.8587], ["Sn", "4c", 0.2045, 0, 0.7083], ["Sn", "4c", 0.2956, 0, 0.4251]]}}, "notes_on_the_results": {"notes": ["The relaxed crystal is itself among the listed phases, one from OQMD.", "No moments survive from a start with parallel spins."]}, "run_times": {"relaxation_and_ground_state": ["The learned potential PET-MAD, first guess at the structure, which DFT may not use (8 atoms): 14 s on 4 vCPUs (AMD EPYC).", "r²SCAN single point, 4 runs (8 atoms): from 12 s (192 k-points, light settings) to 35 s (540 k-points) on 4 vCPUs (AMD EPYC), summing to 90 s.", "r²SCAN relaxation, 2 runs (8 atoms): 22 s (240 k-points, 8 steps) and 23 s (540 k-points, 6 steps) on 16 vCPUs (AMD EPYC).", "r²SCAN single point with band energies (8 atoms, 240 k-points, bands at 217 k-points): 19 s on 16 vCPUs (AMD EPYC).", "r²SCAN single point with density of states (8 atoms, 108 k-points, 864-point k-mesh for the density of states): 38 s on 4 vCPUs (AMD EPYC).", "r²SCAN+SOC single point with density of states (8 atoms, 108 k-points, 864-point k-mesh for the density of states): 40 s on 16 vCPUs (AMD EPYC).", "Together these used 37 vCPU-minutes."]}}